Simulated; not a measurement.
{"formula": "K2NpIr3O12", "space_group": "R-3m", "property": "relaxed structure and formation energy", "method": {"name": "r²SCAN", "program": "dft", "known_error": "On compounds of Pa to Cm in our tests, with or without rVV10, it missed over 50 measured formation enthalpies by 0.07 to 0.08 eV per atom and 147 volumes by 2.2% on average."}, "notes": ["A learned potential took the relaxation's first steps, and DFT finished it. No distortion of lower symmetry was looked for, except any that an order of spins or orbitals brings, so the crystal may be unstable against one.", "The hull is built from a list of measured and predicted phases of these elements, in the same method. Most of those were relaxed by a learned potential and then loosely by DFT, which in a few left the potential's cell as it was.", "In our tests the cohesive energies of 22 transition metals missed by 0.4 eV per atom on average, and a compound carries its elements' errors in proportion.", "In our tests the cohesive energies of Th to Cm missed by up to 1 eV per atom.", "The states at the Fermi level are averaged over about 0.1 eV.", "A label such as O1 counts that element's sites, in the structure's order.", "The formation energy is relative to bcc K, α-Np, fcc Ir and O₂ molecules.", "Our list of phases has no other structure of this formula, so none was compared.", "A partly filled 5f shell has several states in r²SCAN, and a calculation can end in one that is up to 0.1 eV per atom above the lowest, with another gap and another ranking of the magnetic orders.", "The moments on neptunium are the spins alone, without the orbital moment, which opposes the spin and is usually as large or larger. The real moments on neptunium, and their order, may be quite different, or they may vanish.", "Neptunium has no stable isotope, so this crystal is radioactive.", "r²SCAN puts the filled 5f levels of neptunium too high and the empty ones too low, which can close a gap, and then makes its magnetic order unreliable.", "Without a U, r²SCAN can turn an insulating oxide or halide with moments into a metal.", "The calculation leaves out spin–orbit coupling, which is strong on Ir, and can change or remove the moments, and with them the order and any gap.", "r²SCAN can give a metal moments that are too large, or that the real one lacks, and can choose the wrong order."], "caution": "Some of these results are doubtful; see the notes after them.", "structure": {"cell": {"a": 7.132, "c": 18.448}, "sites": [["K", "6c", 0, 0, 0.3885], ["Np", "3a", 0, 0, 0], ["Ir", "9d", 0.5, 0, 0.5], ["O", "18h", 0.1318, 0.8682, 0.1822], ["O", "18h", 0.1377, 0.8623, 0.9374]], "relaxed_in": "r²SCAN", "before_relaxation": {"source": "a calculated one from the Alexandria database", "space_group": "R-3m", "cell": {"a": 7.222, "c": 18.616}, "sites": [["K", "6c", 0, 0, 0.3907], ["Np", "3a", 0, 0, 0], ["Ir", "9d", 0.5, 0, 0.5], ["O", "18h", 0.1319, 0.8681, 0.1845], ["O", "18h", 0.1338, 0.8662, 0.9379]]}}, "values": {"formation_energy_eV_per_atom": -1.502, "energy_above_hull_meV_per_atom": 51, "cohesive_energy_eV_per_atom": 4.92, "band_gap_eV": 0.0, "states_at_fermi_level_per_eV_per_atom": 0.23, "unenhanced_sommerfeld_coefficient_mJ_per_K2_per_mol_of_atoms": 0.54, "density_g_per_cm3": 6.64, "volume_Å3_per_atom": 15.05, "magnetic_order": "ferrimagnetic", "kind_of_order_is_decided_in_this_method": false, "net_moment_μB_per_formula_unit": 0.55, "dimensions_of_bonding": 3, "is_polar": false, "nearest_neighbours_Å": {"Ir–O": 1.9, "Np–O": 2.06, "K–O": 3.06}, "neighbours": {"K": "15 O at 3.06 to 3.59 Å [3 more O at 4.14 Å]", "Np": "6 O at 2.06 Å [NpO₆ octahedron]", "Ir": "6 O (4 at 1.90 and 2 at 1.95 Å) [IrO₆ octahedron, angles 84 to 96°]", "O1": "2 Ir at 1.90 Å (139° apart) and 2 K at 3.06 and 3.42 Å", "O2": "1 Ir at 1.95 Å, 1 Np at 2.06 Å and 3 K (1 at 3.25 and 2 at 3.59 Å)"}, "shortest_distances_of_other_pairs_Å": {"Ir–Ir": 3.57, "Np–Ir": 3.7}, "lowest_mixture_of_other_formulas": [{"formula": "K2Ir3O9", "space_group": "I23", "share_of_atoms": 0.389, "formation_energy_eV_per_atom": -1.105, "structure_is_by_analogy": true}, {"formula": "K2Np2O7", "space_group": "Imma", "share_of_atoms": 0.306, "formation_energy_eV_per_atom": -2.895, "structure_is_from": "Alexandria"}, {"formula": "IrO2", "space_group": "P4_2/mnm", "share_of_atoms": 0.25, "formation_energy_eV_per_atom": -0.949, "structure_is_from": "the Materials Project"}, {"formula": "O2", "space_group": "C2/m", "share_of_atoms": 0.056, "formation_energy_eV_per_atom": -0.028, "structure_is_from": "the Materials Project"}], "energy_above_that_mixture_meV_per_atom": 51}, "notes_on_the_results": {"notes": ["Through its 6 O, Np shares corners with 6 Ir. Through its 6 O, Ir shares corners with 2 Np and 4 Ir (Ir–O–Ir 139°). That count leaves out K.", "The magnetic order is undecided, since the orders that were compared may have ended in different structures or states.", "In its magnetic order, a distortion strains the crystal by up to 0.3% and shifts atoms by up to 0.04 Å, which is averaged out in the structure that is given.", "Its bands and formation energy have no values with spin–orbit coupling, since the run with it ended with other moments than the run without, which may or may not be the coupling's doing. Those runs have no gap, with the coupling or without it."]}, "run_times": {"relaxation_and_ground_state": ["The learned potential PET-OMat, first guess at the structure, which DFT may not use (18 atoms): 7 s on 4 vCPUs (AMD EPYC).", "r²SCAN single point, 4 runs (18 atoms): from 27 s (4×4×4 k-mesh, light settings) to 48 s (4×4×4 k-mesh, spin-polarised, light settings) on 4 vCPUs (Intel Xeon), summing to 2.6 min.", "r²SCAN single point, 27 runs (spin-polarised): from 15 s (18 atoms, 4×4×4 k-mesh, light settings) to 4.8 min (36 atoms, 32 k-points, light settings) on 16 vCPUs, summing to 41 min.", "r²SCAN relaxation, 3 runs (18 atoms, 162 k-points): from 62 s (7 steps) to 4.5 min (spin-polarised, 8 steps) on 16 vCPUs (Intel Xeon), summing to 9.4 min.", "r²SCAN single point with band energies (18 atoms, 392 k-points, bands at 239 k-points, spin-polarised): 2.7 min on 16 vCPUs (Intel Xeon).", "r²SCAN single point with density of states (18 atoms, 4×4×4 k-mesh, 8×8×8 k-mesh for the density of states, spin-polarised): 50 s on 16 vCPUs (Intel Xeon).", "r²SCAN+SOC single point with density of states (18 atoms, 4×4×4 k-mesh, 8×8×8 k-mesh for the density of states): 8.1 min on 16 vCPUs (Intel Xeon).", "Together these used 17 vCPU-hours."]}}